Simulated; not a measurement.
{"formula": "K3Co2F7", "space_group": "C2", "property": "lattice thermal conductivity", "of": {"temperature_K": 300}, "method": {"name": "the phonons' Boltzmann equation with three-phonon, four-phonon and isotope scattering but none by spins, and wave-like tunnelling between branches, on forces from r²SCAN+U", "program": "The DFT code, phono3py 4.13 and FourPhonon 1.3, with our own scripts for the force constants and the isotopes' scattering", "known_error": "In our test of r²SCAN near 300 K on 7 crystals with such strongly damped phonons, it was typically a factor of 1.4 from the measured value, and mostly too low. None of those was a metal or a magnet, or held hydrogen. Our tests used an earlier version of our scripts."}, "notes": ["The crystal is taken as perfectly ordered, and any mixing of its elements on one kind of site, as in a solid solution, would usually lower the conductivity, and greatly if their masses differ widely.", "The conductivity is a mean over directions, for the perfect lattice as it is at 0 K, whether or not that survives to this temperature.", "The force constants were fitted to the forces in 70 randomly displaced supercells, with Born charges found by perturbation theory with PBEsol+U, on the crystal as relaxed in that, with a U of 3.32 eV on Co.", "The strongest bonds set the cubic forces' share, which says little of a loosely held atom.", "The carriers' medians are weighted by the heat that each mode carries, and that of the free path needn't be the product of the other two. These medians follow whichever modes still carry the heat, so more scattering can raise them.", "Branches are counted from the lowest at each wavevector.", "The phonons' mesh has 726 wavevectors, and a listed mode's share of the heat is that of all its equivalent wavevectors together. The modes nearest Γ also stand for the longer waves that the mesh misses, so their shares, and those of the lowest frequencies, depend on the mesh. The four-phonon rates are sampled at random, so the lifetime and share of a mode that is scattered mostly that way can be far off.", "Tunnelling between branches is in the conductivity, and is left out of the shares of the heat and of the medians.", "An element's sites are numbered in the order in which the structure lists them.", "The heat capacity and the diffusivity too are the vibrations' alone.", "Wavevectors q are in the reciprocal axes of the conventional cell.", "The remaining notes are on the crystal's structure and ground state.", "In our tests on five chlorides and bromides, the gap in r²SCAN with a U was up to 1.5 eV too narrow. We have tested no fluoride, whose gap may be several eV too narrow.", "r²SCAN+U can choose the wrong magnetic order, or give one to a crystal that really has none.", "With a U, an order of the d orbitals can distort a crystal far more than it really does."], "caution": "Some of these results are doubtful; see the notes after them.", "values": {"conductivity_W_per_m_K": 2.1, "conductivity_by_axis_W_per_m_K": {"a": 1.4, "b": 2.4, "c": 2.4}, "principal_conductivities_W_per_m_K": [1.4, 2.4, 2.4], "isotopically_pure_conductivity_W_per_m_K": 2.1, "conductivity_in_100_nm_grains_W_per_m_K": 1.8, "conductivity_by_axis_within_one_100_nm_grain_W_per_m_K": {"a": 1.2, "b": 2.2, "c": 2.2}, "frequency_below_which_heat_is_carried_in_100_nm_grains_cm-1": {"50%": 77, "90%": 317}, "percent_of_heat_by_the_lowest_three_branches_in_100_nm_grains": 52, "lattice_thermal_diffusivity_mm2_per_s": 0.8, "isochoric_heat_capacity_MJ_per_m3_K": 2.56, "heat_carriers": {"median_free_path_nm": null, "median_speed_km_per_s": 2.6, "median_lifetime_ps": null, "percent_of_heat_capacity_that_carries_half_the_heat": null}, "frequency_below_which_heat_is_carried_cm-1": {"50%": 65, "90%": 289}, "percent_of_heat_by_frequency_cm-1": {"0 to 50": 36, "50 to 100": 32, "100 to 150": 7, "150 to 200": 5, "200 to 250": 6, "250 to 300": 5, "300 to 350": 2, "350 to 400": 4, "over 400": 3}, "percent_of_heat_by_branch": {"1": 18, "2": 20, "3": 20, "4": 6, "5": 5, "6": 1, "7 to 36": 31}, "modes_that_carry_the_most_heat": [{"branch": 3, "at": "q = (1/3, 1/11, 0)", "equivalent_wavevectors": 4, "frequency_cm-1": 48, "speed_km_per_s": 5.1, "lifetime_ps": null, "percent_of_heat": null}, {"branch": 3, "at": "q = (0, 1/11, 0)", "equivalent_wavevectors": 2, "frequency_cm-1": 42, "speed_km_per_s": 5.5, "lifetime_ps": null, "percent_of_heat": null}, {"branch": 3, "at": "q = (0, 0, 1/11)", "equivalent_wavevectors": 2, "frequency_cm-1": 43, "speed_km_per_s": 5.4, "lifetime_ps": null, "percent_of_heat": null}, {"branch": 2, "at": "q = (1/3, 0, 0)", "equivalent_wavevectors": 2, "frequency_cm-1": 13, "speed_km_per_s": 2.4, "lifetime_ps": null, "percent_of_heat": null}, {"branch": 3, "at": "q = (1/3, 0, 0)", "equivalent_wavevectors": 2, "frequency_cm-1": 29, "speed_km_per_s": 5.4, "lifetime_ps": null, "percent_of_heat": null}, {"branch": 1, "at": "q = (1/3, 0, 0)", "equivalent_wavevectors": 2, "frequency_cm-1": 12, "speed_km_per_s": 2.3, "lifetime_ps": null, "percent_of_heat": null}, {"branch": 3, "at": "q = (1/3, 0, −1/11)", "equivalent_wavevectors": 2, "frequency_cm-1": 46, "speed_km_per_s": 5.3, "lifetime_ps": null, "percent_of_heat": null}, {"branch": 3, "at": "q = (1/3, 1/11, −1/11)", "equivalent_wavevectors": 4, "frequency_cm-1": 58, "speed_km_per_s": 4.9, "lifetime_ps": null, "percent_of_heat": null}], "heat_capacity_weighted_anharmonic_linewidth_percent_of_frequency": 6.4, "that_linewidth_without_four_phonon_scattering_percent": 3.9, "cubic_forces_at_classical_thermal_displacements_percent_of_harmonic": 24, "four_phonon_percent_of_heat_carrying_phonons_scattering": 20, "tunnelling_percent_of_conductivity": 24}, "structure": {"cell": {"a": 21.519, "b": 4.065, "c": 4.065, "beta": 100.87}, "sites": [["K", "2a", 0, 0, 0], ["K", "4c", 0.1844, 0.0068, 0.1819], ["Co", "4c", 0.0967, 0.5039, 0.5972], ["F", "2b", 0, 0.5075, 0.5], ["F", "4c", 0.0951, 0.0037, 0.5958], ["F", "4c", 0.0951, 0.5034, 0.096], ["F", "4c", 0.1923, 0.5004, 0.6957]], "relaxed_in": "r²SCAN+U (U = 2.3 eV on Co)", "starting_structure": "a calculated one from the Materials Project"}, "ground_state": {"method": "r²SCAN+U", "program": "dft", "energy_above_hull_meV_per_atom": 0, "magnetic_order": "antiferromagnetic"}, "notes_on_the_results": {"notes": ["The Born charges and ε∞ were averaged over the lattice's symmetry, which moved the charges by up to 2% of the largest one.", "The isotopes' scattering is by Tamura's formula, with each atom's density of modes from our own sum over 27,777 wavevectors, in place of phono3py's widths.", "The direction of the lowest principal value lies 1° from the normal to b and c.", "The forces are those of the antiferromagnetic state that was calculated, at 0 K. Its spins or orbitals then have less symmetry than the crystal, so the fit averages the force constants over their domains, and misses the harmonic forces by 0.8%. Heat that the spins carry is left out, and so is their scattering of phonons. That scattering would lower the lattice's part, above all where the spins are disordered. In our test at 300 K, MnF₂, MnO and MnTe, and NiO and Fe₂O₃ with a U, came out at 0.7 to 1.4 times their measured conductivities, but Cr₂O₃ at 3.4 times.", "The conductivity along a may not be converged, since the mesh of phonons has no more wavevectors along a than the coarser one that checks it.", "In a piezoelectric crystal single modes' lifetimes are sensitive to the dynamical quadrupoles, which are left out. So the listed modes have no lifetimes or shares of the heat, and only the speed is given for the carriers.", "The conductivity would be 25% higher without four-phonon scattering, and 1% lower in the relaxation-time approximation.", "Our own correction for the longest sound waves, which phono3py's mesh samples poorly, gives 9% of the conductivity.", "The grains' walls are taken to scatter every phonon. The conductivity in grains includes 0.50 W/(m K) of tunnelling, which was calculated again with the walls' scattering added to the modes' widths. The values by axis within one grain include tunnelling.", "Tunnelling isn't calculated again for the mean values without four-phonon scattering and with one isotope of each element, but is held at 0.50 W/(m K).", "By the fitted force constants, the lowest optical mode at Γ is 65 cm⁻¹, moving the atoms mostly along b, with 35% of its kinetic energy on F (14% on F3 and 11% on F4), 33% on K (33% on K2) and 32% on Co; and the lowest mode of the waves that double the cell, at the zone-boundary point q = (1, 0, 0), is 29 cm⁻¹, moving the atoms mostly along b, with 37% of its kinetic energy on F (12% on F3 and 11% on F2), 35% on Co and 29% on K (15% on K2 and 14% on K1). Under 40 cm⁻¹ the fit can be off by tens of cm⁻¹, and can hide a weak instability. A mode can be low because its atoms are heavy, so these shares needn't show which atom is held most loosely.", "At 300 K its phonons are strongly damped. Heat then also shifts their frequencies, which is left out, and can change the value by a third or more.", "A separate calculation of its harmonic spectrum, by frozen waves, found no imaginary mode at its own wavevectors.", "The remaining notes are on the crystal's structure and ground state.", "The crystal's structure is within 0.1 Å of space group I4/mmm.", "The crystal's relaxation began in space group I4/mmm with 12 atoms in the primitive cell, and didn't keep that symmetry."]}, "run_times": {"this_property": ["Drawing of randomly displaced supercells: 2 s on 4 vCPUs (AMD EPYC).", "r²SCAN+U single point, 74 runs (spin-polarised): from 18 s (72 atoms, 2 k-points) to 10 min (120 atoms, 6 k-points) on 16 vCPUs (AMD EPYC), summing to 1.8 h.", "PBEsol+U single point, 2 runs (24 atoms, 32 k-points, spin-polarised): 19 s each on 16 vCPUs (AMD EPYC).", "PBEsol+U single point, 2 runs (24 atoms, 20 k-points, spin-polarised, light settings): 16 to 21 s each on 4 vCPUs (AMD EPYC).", "PBEsol+U search for the lowest filling of the orbitals, 2 runs (24 atoms, spin-polarised, light settings): 26 s (15 k-points) and 2.6 min (9 k-points) on 4 vCPUs (AMD EPYC).", "PBEsol+U relaxation, 2 runs (24 atoms, spin-polarised): 32 s (32 k-points, 6 steps) and 33 s (160 k-points, 2 steps) on 16 vCPUs (AMD EPYC).", "PBEsol+U single point with band energies, 2 runs (24 atoms, 160 k-points, spin-polarised): 26 s (bands at 13 k-points) and 46 s (bands at 74 k-points) on 16 vCPUs (AMD EPYC).", "PBEsol+U DFPT permittivity and Born charges with their ground state (24 atoms, 36 k-points, spin-polarised): 4.0 min on 16 vCPUs (AMD EPYC).", "phono3py and FourPhonon, phonon Boltzmann transport with three-phonon scattering and randomly sampled four-phonon processes, after a fit of force constants to given forces (12 atoms, 726 three-phonon q-points): 7.3 min on 16 vCPUs (AMD EPYC).", "Together these used 32 vCPU-hours."]}}